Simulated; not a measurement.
{"material": "amorphous Ga₀.₆Al₀.₄O₁.₅ on monolayer MoTe₂", "family": "amorphous insulators on monolayer channels", "design": {"channel": "MoTe2", "host": "Ga", "guest": "Al", "share": 0.4, "nitrogen": 0}, "what": "one periodic stack of amorphous Ga₀.₆Al₀.₄O₁.₅ and monolayer MoTe₂, with two interfaces", "formula": "Al27Ga41Mo12H8O106Te24", "method": "A stack is periodic, with one perfect trigonal prismatic sheet of 12 formula units between the two faces of a film of the insulator. The film was melted and quenched alone by the learned potential PET-MAD, with every mass set to 25 u, and four hydrogens on each face, which extra anions balance (two H₂O in an oxide). Restraints kept it within 21 Å, the anions apart, and each hydrogen on an anion near its face. That potential, with D3's dispersion, laid the sheet on the film and set the stack's height. Then r²SCAN+rVV10 relaxed its atoms for up to about eight steps at Γ, and r²SCAN at one other k-point lined up the sheet and the film's middle by the potentials at their atoms. The insulator's edges are medians over 6 cells of the glass alone, which PET-MAD quenched and r²SCAN relaxed. They are from PBE0 with 1/ε∞ of exact exchange, in one snapshot of PET-MAD's zero-point and 300 K vibrations. The sheet is cut from the 2H crystal, as r²SCAN+rVV10 relaxes that. Its edges are the free sheet's in HSE06, each moved as spin–orbit coupling moves r²SCAN's. The code is our DFT code, but for the crystal, the spin–orbit shifts and the glass's ε∞, which are VASP's.", "check_against_measurements": {"summary": "This method failed its check, against 20 barriers for holes by photoemission on MoS₂ and WS₂ of one or more layers. A change of insulator was 1.31 eV off (root mean square), where 0.5 was allowed and predicting no change gives 1.28. The values were 1.0 eV off, and the worst, one each of TiO₂ and ZnO, 2.5 eV. Three changes of channel on silica were 0.95 eV off, against 0.57. Six conduction edges by internal photoemission were from 0.4 eV too low to 1.4 eV too high. These figures are from before hydrogen was tethered to the anions in the melt. The channel's gap, which the barrier for electrons subtracts, is unchecked, as are the density, the permittivity and the bonds.", "properties": {}}, "caveats": ["The barriers rest on the dipoles of the film's faces, which the potential and the assumed amount of hydrogen set, and the standard errors leave that out. The potential feels no long-range field, and nothing keeps a film unpolarised. So a stack's barriers are for the film's middle, between faces whose own can differ by 2 eV. An insulator that is grown on a sheet may meet it quite differently, and its screening of the sheet's gap isn't included.", "A stack has a gap if r²SCAN gives it over 0.3 eV at its one k-point. The others are averaged in, and the mean is unsound if they are the majority.", "By our own rule, a cell is partly crystallised if its cations' strongest Bragg peak is over half a perfect crystal's. Glassy ones have 0.15 to 0.4 of it, and some lie between.", "The hybrid's gaps of these glasses can miss those of real films by about 2 eV either way. Silica's is 9.9 eV against a measured 8.9 (Afanas'ev and Stesmans, 2000).", "The quick quench leaves defects in some films, such as molecules of water, or silicon with under four anions."], "this_stack": {"electron_barrier_ev": 0.246, "hole_barrier_ev": 3.765, "r2scan_gap_at_one_k_point_ev": 1.421}, "mean_of_all_stacks": {"electron_barrier_ev": 0.265, "hole_barrier_ev": 3.745, "percent_with_a_gap": 100.0}, "partly_crystallised": false, "strongest_bragg_peak_of_the_cations": 0.285, "closest_pair_across_without_hydrogen": {"atoms": "Te–O", "angstrom": 3.05}, "hydrogens_on_no_anion": 0, "oxygens_with_two_or_more_hydrogens": 0, "quench_ps": 15.0, "structure_from_learned_potential": {"lattice_angstrom": [[12.271, 0.0, 0.0], [-6.135, 10.627, 0.0], [0.0, 0.0, 26.216]], "sites_fractional": [["Mo", 0.2044, 0.6956, 0.0545], ["Te", 0.8693, 0.3609, 0.9868], ["Te", 0.8692, 0.3627, 0.1248], ["Mo", 0.3703, 0.0278, 0.0544], ["Te", 0.0357, 0.6938, 0.9862], ["Te", 0.0379, 0.6964, 0.1217], ["Mo", 0.2031, 0.1959, 0.054], ["Te", 0.8672, 0.86, 0.9862], ["Te", 0.8709, 0.8612, 0.1234], ["Mo", 0.3693, 0.5272, 0.0555], ["Te", 0.0348, 0.1947, 0.9863], ["Te", 0.0369, 0.1943, 0.1237], ["Mo", 0.5354, 0.8608, 0.0568], ["Te", 0.2013, 0.5261, 0.9873], ["Te", 0.2027, 0.5286, 0.1239], ["Mo", 0.5368, 0.3612, 0.0549], ["Te", 0.2038, 0.0288, 0.9854], ["Te", 0.2034, 0.0297, 0.1216], ["Mo", 0.7027, 0.694, 0.0558], ["Te", 0.3709, 0.3622, 0.9862], ["Te", 0.3694, 0.3597, 0.1232], ["Mo", 0.8702, 0.0279, 0.0553], ["Te", 0.5368, 0.6955, 0.988], ["Te", 0.535, 0.6932, 0.1247], ["Mo", 0.7038, 0.1952, 0.0559], ["Te", 0.3714, 0.8607, 0.9865], ["Te", 0.3678, 0.8615, 0.1242], ["Mo", 0.8685, 0.5275, 0.0551], ["Te", 0.5377, 0.1949, 0.9866], ["Te", 0.5358, 0.1937, 0.1238], ["Mo", 0.0364, 0.8625, 0.0536], ["Te", 0.7026, 0.5285, 0.9865], ["Te", 0.7026, 0.5267, 0.1242], ["Mo", 0.0348, 0.3606, 0.056], ["Te", 0.7009, 0.0255, 0.9883], ["Te", 0.7041, 0.0283, 0.1245], ["Ga", 0.4976, 0.5396, 0.4932], ["O", 0.1734, 0.1803, 0.6237], ["O", 0.4003, 0.172, 0.2453], ["Al", 0.096, 0.4781, 0.6817], ["O", 0.4349, 0.3742, 0.4582], ["O", 0.8507, 0.1455, 0.8755], ["O", 0.5281, 0.7046, 0.7066], ["O", 0.0551, 0.9688, 0.7259], ["O", 0.939, 0.417, 0.5382], ["O", 0.6475, 0.9561, 0.8172], ["Ga", 0.5945, 0.838, 0.4949], ["O", 0.6842, 0.3934, 0.3015], ["Ga", 0.9992, 0.7567, 0.3743], ["O", 0.4432, 0.3579, 0.3439], ["Ga", 0.5825, 0.816, 0.7615], ["O", 0.1381, 0.5201, 0.4843], ["O", 0.5734, 0.1338, 0.2994], ["O", 0.4923, 0.1784, 0.3786], ["Ga", 0.2808, 0.0564, 0.4774], ["O", 0.0654, 0.6887, 0.6009], ["Al", 0.7802, 0.5055, 0.4304], ["O", 0.0864, 0.7206, 0.507], ["O", 0.3169, 0.7421, 0.4537], ["O", 0.9358, 0.4688, 0.312], ["Al", 0.0641, 0.821, 0.56], ["O", 0.1614, 0.2563, 0.737], ["O", 0.7219, 0.6064, 0.2911], ["O", 0.6128, 0.2779, 0.566], ["Al", 0.4269, 0.551, 0.8301], ["O", 0.4738, 0.6876, 0.5188], ["O", 0.5409, 0.9319, 0.2339], ["Al", 0.9265, 0.5821, 0.6434], ["Ga", 0.6666, 0.0692, 0.2679], ["Ga", 0.7759, 0.3906, 0.541], ["O", 0.7611, 0.498, 0.4949], ["Al", 0.8793, 0.9164, 0.5207], ["Ga", 0.8177, 0.028, 0.6921], ["Ga", 0.3571, 0.2774, 0.2851], ["Al", 0.8087, 0.283, 0.435], ["O", 0.5164, 0.965, 0.3838], ["O", 0.5349, 0.3466, 0.6482], ["O", 0.8414, 0.0684, 0.3986], ["Al", 0.8394, 0.6752, 0.7202], ["Al", 0.9944, 0.9265, 0.663], ["Ga", 0.4883, 0.6654, 0.3819], ["O", 0.5644, 0.6952, 0.8117], ["O", 0.8652, 0.8906, 0.4541], ["O", 0.0908, 0.3134, 0.5574], ["Ga", 0.77, 0.6206, 0.5374], ["Ga", 0.4248, 0.9118, 0.4429], ["O", 0.4643, 0.1101, 0.6948], ["O", 0.9428, 0.0357, 0.6519], ["O", 0.0192, 0.3504, 0.3654], ["O", 0.687, 0.558, 0.8454], ["O", 0.6757, 0.9513, 0.3136], ["O", 0.1552, 0.898, 0.225], ["O", 0.9552, 0.448, 0.6506], ["O", 0.097, 0.9293, 0.6158], ["O", 0.8107, 0.8435, 0.3581], ["Al", 0.4546, 0.0393, 0.3449], ["O", 0.8561, 0.1699, 0.6047], ["O", 0.2872, 0.1593, 0.421], ["Ga", 0.8435, 0.2732, 0.6542], ["O", 0.2772, 0.9207, 0.4408], ["Ga", 0.239, 0.4498, 0.5834], ["O", 0.092, 0.677, 0.396], ["Ga", 0.2297, 0.7189, 0.6257], ["O", 0.6094, 0.6167, 0.3788], ["Al", 0.0436, 0.3533, 0.5003], ["Ga", 0.4591, 0.2691, 0.5384], ["Al", 0.2725, 0.3135, 0.4813], ["O", 0.6013, 0.6038, 0.6428], ["O", 0.0551, 0.3395, 0.8271], ["O", 0.8248, 0.8843, 0.8452], ["Al", 0.1787, 0.753, 0.4518], ["O", 0.3958, 0.5611, 0.4319], ["O", 0.6399, 0.4033, 0.3971], ["Ga", 0.0115, 0.2458, 0.7594], ["O", 0.1058, 0.9728, 0.8166], ["O", 0.588, 0.0661, 0.5864], ["O", 0.3903, 0.5621, 0.8924], ["O", 0.5424, 0.4534, 0.5476], ["O", 0.1884, 0.6422, 0.6891], ["O", 0.4337, 0.6974, 0.3235], ["O", 0.2451, 0.8983, 0.7417], ["O", 0.3535, 0.8733, 0.6358], ["O", 0.4859, 0.1085, 0.8076], ["O", 0.3839, 0.1458, 0.5944], ["O", 0.148, 0.6361, 0.7963], ["Ga", 0.5795, 0.1229, 0.5216], ["O", 0.6729, 0.6595, 0.4882], ["Ga", 0.2616, 0.0106, 0.2694], ["O", 0.9999, 0.0523, 0.5445], ["Ga", 0.133, 0.7161, 0.7412], ["O", 0.4537, 0.1465, 0.4907], ["O", 0.8025, 0.5302, 0.6906], ["O", 0.8474, 0.6611, 0.4094], ["Ga", 0.8385, 0.5381, 0.2813], ["O", 0.904, 0.6107, 0.2192], ["O", 0.1565, 0.398, 0.6502], ["O", 0.6397, 0.7558, 0.2523], ["O", 0.055, 0.4138, 0.7415], ["Ga", 0.0146, 0.5068, 0.3757], ["Al", 0.4647, 0.1826, 0.7546], ["Ga", 0.0734, 0.5786, 0.5406], ["O", 0.6496, 0.5731, 0.7418], ["O", 0.3169, 0.1732, 0.7624], ["Al", 0.5322, 0.1888, 0.6272], ["O", 0.001, 0.7032, 0.7021], ["O", 0.279, 0.2033, 0.5238], ["O", 0.9716, 0.7051, 0.3096], ["O", 0.3045, 0.9525, 0.3237], ["Ga", 0.614, 0.491, 0.3386], ["O", 0.7493, 0.8898, 0.7353], ["O", 0.8672, 0.1902, 0.7116], ["O", 0.9308, 0.0821, 0.7887], ["O", 0.7345, 0.9227, 0.537], ["Ga", 0.885, 0.2967, 0.318], ["O", 0.0524, 0.1253, 0.3789], ["O", 0.9225, 0.255, 0.4587], ["Al", 0.5136, 0.4578, 0.6125], ["Ga", 0.9449, 0.9322, 0.7845], ["Al", 0.3098, 0.3376, 0.769], ["Ga", 0.3152, 0.6004, 0.4823], ["O", 0.8844, 0.4484, 0.4225], ["Ga", 0.6841, 0.7767, 0.6666], ["O", 0.3188, 0.4572, 0.5181], ["O", 0.6905, 0.2615, 0.662], ["O", 0.6126, 0.8189, 0.4226], ["Al", 0.0087, 0.2275, 0.4095], ["Ga", 0.3868, 0.9353, 0.6988], ["Al", 0.4553, 0.2902, 0.4065], ["Ga", 0.0152, 0.1593, 0.5955], ["Ga", 0.1744, 0.0819, 0.3695], ["Al", 0.1461, 0.4935, 0.7955], ["Al", 0.523, 0.5602, 0.7045], ["Ga", 0.5399, 0.0054, 0.7985], ["O", 0.352, 0.3955, 0.2467], ["O", 0.4428, 0.4153, 0.8123], ["O", 0.754, 0.2374, 0.371], ["O", 0.0513, 0.9209, 0.3871], ["O", 0.4822, 0.895, 0.7451], ["Ga", 0.6764, 0.9693, 0.3825], ["O", 0.1797, 0.9657, 0.5305], ["O", 0.5951, 0.3373, 0.7584], ["O", 0.842, 0.7816, 0.6707], ["O", 0.8169, 0.5396, 0.5883], ["Al", 0.6385, 0.27, 0.3452], ["O", 0.909, 0.8572, 0.2513], ["O", 0.8267, 0.1991, 0.2633], ["Al", 0.9218, 0.974, 0.3949], ["O", 0.1361, 0.2987, 0.4547], ["Ga", 0.7713, 0.7725, 0.2956], ["Al", 0.2143, 0.085, 0.5823], ["Al", 0.6013, 0.4649, 0.7946], ["O", 0.2883, 0.4865, 0.7928], ["Ga", 0.0053, 0.7694, 0.2433], ["O", 0.2146, 0.1225, 0.3023], ["O", 0.3906, 0.412, 0.7123], ["Ga", 0.2444, 0.3157, 0.6688], ["Ga", 0.7421, 0.735, 0.4219], ["Ga", 0.7076, 0.0187, 0.5881], ["Ga", 0.5359, 0.8176, 0.2796], ["Al", 0.196, 0.011, 0.7585], ["O", 0.3592, 0.426, 0.6165], ["Ga", 0.6632, 0.3839, 0.6923], ["O", 0.6851, 0.9223, 0.6452], ["O", 0.9015, 0.7876, 0.5448], ["O", 0.551, 0.9672, 0.4895], ["O", 0.2179, 0.5979, 0.5792], ["O", 0.8648, 0.7564, 0.7787], ["Ga", 0.731, 0.7151, 0.8257], ["O", 0.712, 0.251, 0.4867], ["Al", 0.8072, 0.0179, 0.8353], ["H", 0.3393, 0.4519, 0.2684], ["H", 0.4803, 0.1767, 0.2543], ["H", 0.5961, 0.6683, 0.2423], ["H", 0.9604, 0.9472, 0.2542], ["H", 0.9895, 0.294, 0.8524], ["H", 0.3108, 0.4929, 0.9029], ["H", 0.1235, 0.973, 0.8522], ["H", 0.7924, 0.1443, 0.9002]]}, "structure_after_r2scan": {"lattice_angstrom": [[12.271, 0.0, 0.0], [-6.135, 10.627, 0.0], [0.0, 0.0, 26.216]], "sites_fractional": [["Mo", 0.1881, 0.7533, 0.0575], ["Te", 0.8521, 0.418, 0.9881], ["Te", 0.8499, 0.4184, 0.1268], ["Mo", 0.3511, 0.0836, 0.0579], ["Te", 0.0187, 0.7525, 0.9893], ["Te", 0.0168, 0.7517, 0.1226], ["Mo", 0.1852, 0.2507, 0.0588], ["Te", 0.8509, 0.9198, 0.9893], ["Te", 0.8521, 0.9194, 0.126], ["Mo", 0.3507, 0.584, 0.0579], ["Te", 0.0195, 0.2532, 0.9905], ["Te", 0.0186, 0.2534, 0.1272], ["Mo", 0.5179, 0.9186, 0.0587], ["Te", 0.1848, 0.5848, 0.9893], ["Te", 0.1851, 0.5862, 0.127], ["Mo", 0.5193, 0.4202, 0.0576], ["Te", 0.1862, 0.0865, 0.9888], ["Te", 0.1855, 0.0848, 0.1271], ["Mo", 0.6856, 0.7512, 0.0581], ["Te", 0.35, 0.4157, 0.9904], ["Te", 0.3524, 0.4185, 0.1267], ["Mo", 0.8517, 0.0861, 0.0585], ["Te", 0.5188, 0.7523, 0.99], ["Te", 0.5175, 0.7504, 0.1266], ["Mo", 0.6869, 0.2529, 0.0573], ["Te", 0.3533, 0.919, 0.989], ["Te", 0.3525, 0.9186, 0.1275], ["Mo", 0.8484, 0.582, 0.0567], ["Te", 0.5184, 0.2521, 0.9893], ["Te", 0.5199, 0.2526, 0.1255], ["Mo", 0.0193, 0.922, 0.0571], ["Te", 0.6839, 0.5858, 0.9881], ["Te", 0.6858, 0.5846, 0.1268], ["Mo", 0.0174, 0.42, 0.0583], ["Te", 0.6843, 0.0843, 0.9902], ["Te", 0.6848, 0.0866, 0.1269], ["Ga", 0.5026, 0.5272, 0.4924], ["O", 0.176, 0.1674, 0.6235], ["O", 0.4015, 0.1739, 0.2466], ["Al", 0.0992, 0.4663, 0.681], ["O", 0.4402, 0.3619, 0.4588], ["O", 0.8545, 0.1325, 0.876], ["O", 0.5304, 0.694, 0.7058], ["O", 0.057, 0.9561, 0.7248], ["O", 0.9418, 0.4037, 0.5381], ["O", 0.6526, 0.9453, 0.8156], ["Ga", 0.5994, 0.8253, 0.4932], ["O", 0.692, 0.3798, 0.3025], ["Ga", 0.0052, 0.7437, 0.3729], ["O", 0.4503, 0.3451, 0.345], ["Ga", 0.587, 0.8062, 0.7606], ["O", 0.1413, 0.5059, 0.4839], ["O", 0.5673, 0.1188, 0.3005], ["O", 0.5025, 0.1676, 0.3833], ["Ga", 0.2843, 0.0432, 0.4761], ["O", 0.0691, 0.6762, 0.6003], ["Al", 0.7868, 0.4919, 0.4303], ["O", 0.0916, 0.7084, 0.5068], ["O", 0.3203, 0.7279, 0.4542], ["O", 0.9411, 0.4566, 0.3133], ["Al", 0.0691, 0.8094, 0.5592], ["O", 0.163, 0.2453, 0.737], ["O", 0.7279, 0.5918, 0.2909], ["O", 0.6159, 0.2651, 0.5661], ["Al", 0.4277, 0.5453, 0.8301], ["O", 0.4795, 0.6751, 0.5176], ["O", 0.5378, 0.9161, 0.2351], ["Al", 0.9299, 0.5701, 0.6429], ["Ga", 0.6618, 0.0562, 0.2676], ["Ga", 0.7787, 0.3769, 0.541], ["O", 0.767, 0.4855, 0.4948], ["Al", 0.8835, 0.9034, 0.5195], ["Ga", 0.8205, 0.0164, 0.6905], ["Ga", 0.3555, 0.2778, 0.2863], ["Al", 0.8129, 0.2676, 0.435], ["O", 0.5116, 0.947, 0.3808], ["O", 0.5392, 0.3361, 0.6487], ["O", 0.8477, 0.0541, 0.3965], ["Al", 0.8411, 0.6629, 0.7189], ["Al", 0.9971, 0.9135, 0.662], ["Ga", 0.4956, 0.6533, 0.3813], ["O", 0.5688, 0.6834, 0.809], ["O", 0.8693, 0.8765, 0.4531], ["O", 0.094, 0.3004, 0.557], ["Ga", 0.7756, 0.6088, 0.5366], ["Ga", 0.4287, 0.8964, 0.4416], ["O", 0.4673, 0.0995, 0.6946], ["O", 0.9457, 0.023, 0.6509], ["O", 0.0224, 0.3348, 0.3655], ["O", 0.6919, 0.5473, 0.8442], ["O", 0.6788, 0.9406, 0.3128], ["O", 0.1702, 0.8883, 0.2263], ["O", 0.9585, 0.4361, 0.6497], ["O", 0.1004, 0.9169, 0.615], ["O", 0.8183, 0.8286, 0.3569], ["Al", 0.4494, 0.0299, 0.3468], ["O", 0.8588, 0.1571, 0.6039], ["O", 0.2927, 0.1479, 0.4208], ["Ga", 0.8458, 0.2614, 0.6528], ["O", 0.2816, 0.9068, 0.4407], ["Ga", 0.2426, 0.4365, 0.5829], ["O", 0.0971, 0.6624, 0.3955], ["Ga", 0.2329, 0.707, 0.6249], ["O", 0.6152, 0.6031, 0.3792], ["Al", 0.0486, 0.3387, 0.499], ["Ga", 0.4616, 0.2565, 0.5381], ["Al", 0.2765, 0.3, 0.4805], ["O", 0.6025, 0.592, 0.6424], ["O", 0.048, 0.3257, 0.8259], ["O", 0.8276, 0.872, 0.844], ["Al", 0.1825, 0.7395, 0.4514], ["O", 0.4007, 0.5486, 0.431], ["O", 0.6463, 0.3924, 0.3975], ["Ga", 0.0117, 0.2333, 0.7591], ["O", 0.1063, 0.9602, 0.8158], ["O", 0.5923, 0.0514, 0.5847], ["O", 0.3982, 0.5855, 0.8886], ["O", 0.5457, 0.4405, 0.5476], ["O", 0.1909, 0.6305, 0.6883], ["O", 0.4418, 0.6813, 0.322], ["O", 0.2465, 0.8868, 0.7408], ["O", 0.3555, 0.862, 0.6355], ["O", 0.4857, 0.0936, 0.807], ["O", 0.3867, 0.1349, 0.595], ["O", 0.1465, 0.623, 0.7949], ["Ga", 0.5827, 0.1094, 0.5209], ["O", 0.6782, 0.6463, 0.4875], ["Ga", 0.259, 0.0158, 0.2676], ["O", 0.0035, 0.0395, 0.5437], ["Ga", 0.1345, 0.7049, 0.74], ["O", 0.456, 0.1326, 0.4919], ["O", 0.807, 0.5171, 0.6909], ["O", 0.8547, 0.647, 0.409], ["Ga", 0.8453, 0.5253, 0.2807], ["O", 0.9178, 0.5952, 0.2195], ["O", 0.1604, 0.3866, 0.6497], ["O", 0.6522, 0.7477, 0.2516], ["O", 0.0576, 0.4017, 0.7404], ["Ga", 0.0203, 0.4919, 0.3761], ["Al", 0.4655, 0.1704, 0.7549], ["Ga", 0.0764, 0.5646, 0.5399], ["O", 0.6518, 0.5593, 0.7403], ["O", 0.3182, 0.1606, 0.762], ["Al", 0.5345, 0.1809, 0.6278], ["O", 0.0039, 0.6924, 0.7002], ["O", 0.2822, 0.1917, 0.524], ["O", 0.9753, 0.6975, 0.3079], ["O", 0.2935, 0.9746, 0.3311], ["Ga", 0.6206, 0.4777, 0.3383], ["O", 0.7522, 0.8779, 0.7333], ["O", 0.8697, 0.1781, 0.71], ["O", 0.9322, 0.0698, 0.788], ["O", 0.7389, 0.9089, 0.5357], ["Ga", 0.8887, 0.2837, 0.3175], ["O", 0.063, 0.1101, 0.3817], ["O", 0.926, 0.2382, 0.4585], ["Al", 0.5173, 0.4461, 0.6122], ["Ga", 0.9462, 0.9202, 0.7835], ["Al", 0.3097, 0.3324, 0.7698], ["Ga", 0.3193, 0.5861, 0.4816], ["O", 0.8899, 0.4333, 0.423], ["Ga", 0.6864, 0.7651, 0.6659], ["O", 0.3226, 0.4444, 0.5176], ["O", 0.6929, 0.2496, 0.6619], ["O", 0.616, 0.8081, 0.4211], ["Al", 0.0136, 0.2106, 0.4088], ["Ga", 0.3896, 0.9245, 0.6986], ["Al", 0.4611, 0.2788, 0.407], ["Ga", 0.0181, 0.1463, 0.5946], ["Ga", 0.1855, 0.0627, 0.3668], ["Al", 0.1435, 0.4798, 0.7957], ["Al", 0.5251, 0.5494, 0.7044], ["Ga", 0.5455, 0.9956, 0.7983], ["O", 0.3679, 0.4101, 0.2525], ["O", 0.4445, 0.4091, 0.8125], ["O", 0.7572, 0.2215, 0.3713], ["O", 0.0574, 0.9061, 0.3881], ["O", 0.4865, 0.8858, 0.7444], ["Ga", 0.6808, 0.9594, 0.3811], ["O", 0.1851, 0.954, 0.53], ["O", 0.5956, 0.3251, 0.7589], ["O", 0.8441, 0.7689, 0.669], ["O", 0.8202, 0.5281, 0.5884], ["Al", 0.6423, 0.2552, 0.3457], ["O", 0.921, 0.8461, 0.2501], ["O", 0.8206, 0.1885, 0.2631], ["Al", 0.9299, 0.9598, 0.3937], ["O", 0.1413, 0.288, 0.4544], ["Ga", 0.7842, 0.7596, 0.2938], ["Al", 0.2178, 0.0732, 0.5817], ["Al", 0.602, 0.4538, 0.7945], ["O", 0.2861, 0.4722, 0.7936], ["Ga", 0.0164, 0.7577, 0.24], ["O", 0.2098, 0.1251, 0.3], ["O", 0.3918, 0.4021, 0.7126], ["Ga", 0.2469, 0.3028, 0.6687], ["Ga", 0.7501, 0.7213, 0.4204], ["Ga", 0.7117, 0.0051, 0.5862], ["Ga", 0.5435, 0.8038, 0.2783], ["Al", 0.1973, 0.9996, 0.7582], ["O", 0.3622, 0.4118, 0.616], ["Ga", 0.6665, 0.3722, 0.6935], ["O", 0.6887, 0.91, 0.6435], ["O", 0.9066, 0.7753, 0.5438], ["O", 0.5569, 0.9553, 0.4873], ["O", 0.2221, 0.5856, 0.5787], ["O", 0.8665, 0.7445, 0.777], ["Ga", 0.7349, 0.7038, 0.8252], ["O", 0.7158, 0.2381, 0.4866], ["Al", 0.8112, 0.0063, 0.8361], ["H", 0.3583, 0.4666, 0.2753], ["H", 0.483, 0.1807, 0.2529], ["H", 0.6107, 0.6629, 0.238], ["H", 0.9047, 0.8851, 0.221], ["H", 0.9892, 0.2781, 0.8533], ["H", 0.329, 0.5226, 0.9082], ["H", 0.127, 0.9729, 0.8514], ["H", 0.8015, 0.1312, 0.9034]]}, "definitions": "The barrier for holes is the channel's valence edge less the insulator's, and that for electrons is the insulator's conduction edge less the channel's. By our own rule, the glass's valence edge passes over one filled level for every 20 anions, which in oxides usually puts it 0.2 to 0.7 eV under the highest, and with nitrogen can put it further. Its conduction edge passes over up to as many empty levels that are spread over fewer than ten atoms.", "run_times": ["r²SCAN and HSE06 on the channel in our DFT code, 2 runs (3 to 12 atoms): 17 to 235 s each on 16 vCPUs (AMD EPYC, Intel Xeon).", "melt, quench and vibrations of the glass with PET-MAD, 6 runs (125 atoms): 1,431 to 3,516 s each on 4 vCPUs (AMD EPYC, Intel Xeon).", "r²SCAN relaxation of the glass in our DFT code, 6 runs (125 atoms): 185 to 654 s each on 16 vCPUs (AMD EPYC, Intel Xeon).", "levels of the glass in our DFT code, once with HSE06 and twice with dielectric-dependent PBE0, 6 runs (125 atoms): 289 to 630 s each on 16 vCPUs (AMD EPYC, Intel Xeon).", "melt and quench of the film with PET-MAD, 16 runs (182 atoms): 1,512 to 4,133 s each on 4 vCPUs (AMD EPYC, Intel Xeon).", "relaxation of the sheet on the film with PET-MAD and D3, 16 runs (218 atoms): 268 to 1,009 s each on 4 vCPUs (AMD EPYC, Intel Xeon).", "r²SCAN+rVV10 relaxation of the stack in our DFT code, 16 runs (218 atoms): 98 to 189 s each on 16 vCPUs (AMD EPYC, Intel Xeon)."]}